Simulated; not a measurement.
{"formula": "La2MnIr3Si4", "space_group": "P-4m2", "property": "Bader charges", "method": {"name": "r²SCAN, with Bader's analysis of the density", "program": "our DFT code", "known_error": "In our tests on over 100 crystals, our DFT code's and VASP's mean charges of an element differed by 0.01 e in the median, and by about 0.3 e at most, in perchlorates, where our DFT code's match a calculation with all the electrons."}, "notes": ["Sites are numbered by element in the order of the structure's list, and are given only where an element's atoms differ by 0.05 e or more.", "A Bader charge is not an oxidation state: in a salt it's usually smaller, and in an alloy it also counts how the atoms share the space.", "Our own script averages the atoms' charges, and gives any maximum of the density on a bond between two like atoms of a non-metal or metalloid to those atoms.", "Electrons between the atoms, as in an electride, count as an atom's unless the density has a maximum there.", "The values leave out spin–orbit coupling.", "The remaining notes are on the crystal's structure and ground state.", "r²SCAN can give a metal moments that are too large, or that the real one lacks, and can choose the wrong order."], "values": {"mean_charges_e": {"La": 1.59, "Mn": 0.5, "Ir": -1.86, "Si": 0.48}, "charges_of_unlike_sites_e": {"Ir1": -1.53, "Ir2": -2.03, "Si1": 0.93, "Si2": 0.98, "Si3": 0.0}, "mean_basin_volumes_Å3": {"La": 19.7, "Mn": 13.1, "Ir": 24.0, "Si": 13.4}}, "structure": {"cell": {"a": 4.193, "c": 10.144}, "sites": [["La", "2g", 0, 0.5, 0.256], ["Mn", "1a", 0, 0, 0], ["Ir", "1b", 0.5, 0.5, 0], ["Ir", "2g", 0, 0.5, 0.622], ["Si", "1c", 0.5, 0.5, 0.5], ["Si", "1d", 0, 0, 0.5], ["Si", "2g", 0, 0.5, 0.8657]], "relaxed_in": "r²SCAN", "starting_structure": "a calculated one from the Alexandria database"}, "ground_state": {"method": "r²SCAN", "program": "our DFT code", "energy_above_hull_meV_per_atom": 50, "magnetic_order": "antiferromagnetic"}, "run_times": {"this_property": ["Our DFT code, r²SCAN single point with Bader charges (20 atoms, 280 k-points, spin-polarised): 65 s on 16 vCPUs (AMD EPYC)."]}}